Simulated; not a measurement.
{"subject": "A step of wet etching: the Si–O bond of SiF₃–OZr(OH)₃, attacked in water by F⁻, with 3 further water molecules", "context": "The cluster is a free molecule that stands for one site of a silicate of Zr, with no lattice to hold it. A metal starts with at most four neighbours here, fewer than it has in many solids, and so may react far more easily than its film. Its levels include its uptake of water, which is taken to be fast, so they aren't like for like with a nonmetal's. It can take up only the case's own few waters, which it shares with any second metal, so it may still have too few. The etchant is met in ammonium fluoride and buffered HF. Clusters and etchants are crossed systematically, so this needn't be a workable etch, and one step's rate isn't a film's etch rate.", "cluster_smiles": "[OH][Zr]([OH])([OH])[O:2][Si:1](F)(F)F", "etchant_smiles": "[F-:3]", "numbered_atoms": "1 is the centre, 2 leaves it, and 3 or an atom like it attacks. Protons on N, O, S and halogens are free to move, so the names are of the starting forms.", "total_charge": -1, "method": {"search": "A learned potential (OrbMol-v2), with a correction for the solvent that we fitted to DFT, searched at random for the complexes, intermediates and saddles, with protons passing directly or by way of the other molecules. It kept only paths on which the named etchant breaks the named bond, though a water may bind the centre too, and which leave the cluster's other bonds whole. So an attack by another of the molecules, on another bond or on a capping group may be faster. It also left out structures with a further bridge to a metal, which can be much lower. Most of that search ran on a quicker network that we taught to copy the potential, which then refined the lowest. A second search tried more of the waters on each metal, and other ways of sharing them and their protons, at the minima and saddles of the likelier paths, and a third did so again at those that then seemed to decide the barrier. DFT converged those that seemed clearly lower, and ωB97M-V chose among them. B3LYP-D4 binds each of a metal's ligands about 10 kJ/mol more weakly than ωB97M-V. That, and its liking for H₃O⁺, were then allowed for in choosing those forms, the paths and the side wells. All structures are closed shells, so no path by way of radicals, or of the solid's own electrons and holes, was searched.", "structures_and_vibrations": "B3LYP-D4 in PySCF, in a C-PCM continuum of water with SMD's radii (but at least 2 Å for metals), then converged the lowest candidates, followed each saddle downhill to both its ends by relaxations in short steps, and gave the vibrations, by differences of its forces. Its basis is def2-SVP on H to F, and def2-TZVP on heavier atoms without the main groups' f functions, with diffuse functions on N, chalcogens and halogens. Every structure, vibration and energy here is from DFT or beyond. ", "energies": "Final energies are single points by PySCF, in the def2-TZVPD basis with density fitting, in SMD's continuum of water at 25 °C, with SMD18's radii for Br and I and at least 2 Å for each metal. Elements past Kr have def2's scalar-relativistic core potentials, and there is no other relativity, no spin–orbit coupling and no counterpoise correction. The second continuum is C-PCM, with 1.2 times the van der Waals radii (1.32 Å for H, and at least 2.4 Å for metals) and no surface tensions. The values in a vacuum are on the same structures. There most ions with two or more negative charges don't bind their last electrons, which only the basis holds in. CCSD(T) is a composite estimate of its basis limit in a vacuum, with ωB97M-V's solvation energy added: Hartree–Fock in quadruple zeta, MP2's correlation extrapolated from triple and quadruple zeta (both by PySCF), and Psi4's DLPNO-CCSD(T) less its local MP2 in triple zeta, with its normal cut-offs, but for a tight one on pairs and looser ones on triples. The bases are jun-cc-pV(n+d)Z for H, B to F and Al to Cl, cc-pwCVnZ for the d block, and aug-cc-pwCVnZ less its highest diffuse shell for the heavier p block, with core potentials from Cu on. The d block's outer cores and the heavier p block's d shells are correlated, and other cores are frozen. On 14 small reactions of ours, the local approximation was 0.014 eV (0.6% of their mean size) from canonical CCSD(T) on average, and at most 0.04 eV (3%), and bound every complex a little too weakly.", "charges_and_bond_orders": "Charges, Wiberg's bond orders (both in intrinsic atomic orbitals) and frontier levels are ωB97M-V's in SMD. Atoms are numbered by their lines in that point's own structure, and angles are in degrees.", "free_energies": "A free energy adds to each method's energy the zero-point and thermal terms of a rigid rotor and harmonic oscillator, with Grimme's free-rotor entropy for soft modes, at 1 mol/L. Each state is the lowest arrangement that was found for it, with no symmetry number or entropy of conformers, so values are for one bond. Changes of conformer and of hydrogen bonds, the moves of protons away from an intermediate's centre or within the reactants' and products' complexes, and a metal's uptake of water are all taken to be fast.", "barriers_and_rates": "The barrier is the largest rise in free energy along the path, from the separate reactants, their complex, or any intermediate that is reached before that rise's top. B3LYP-D4, with estimated thermal terms, judges which minima off the path are so reached. But where such a minimum seemed deep enough to raise the barrier, and its way in lay within about 30 kJ/mol of that top, ωB97M-V at 25 °C settles it for all methods. Every method's barrier is along the path that is lowest by ωB97M-V, which needn't be its own lowest. Rates are Eyring's, with no tunnelling or recrossing. The continuum is that of pure water at 25 °C at every temperature, which is a rough stand-in for a hot or concentrated bath, and its own entropy is counted in the energy. Bringing molecules together costs a gas's entropy here, so a barrier from the separate reactants probably grows too fast with temperature, by roughly 15 kJ/mol in 100 K, and these rates give no reliable activation energy."}, "known_errors": "These calculations missed their check against measurements, in every method. On 31 measured rates of molecules in water, ωB97M-V's barriers are 13 kJ/mol (17%) off on average, which is over a hundredfold in rate. It orders 49 of 53 clearly different pairs of molecules' rates rightly, but its differences are about as far off as the measured ones are large. Against 19 etch rates of Si, Ge and their compounds, each taken as one site's barrier, it's 27 kJ/mol (30%) off, and orders only 16 of 21 clear pairs rightly, so it doesn't predict selectivities. Its 22 activation energies are 30 kJ/mol (51%) too low on average. No molecule tested an oxidation, fluoride's attack on Si, or any bond of Si or Ge but Si–O, and nothing tested HfO₂, ZrO₂, a low-k film or any III–V compound but AlN. For Si–O bonds, ωB97M-V's barriers are 13 kJ/mol (19%) too high on average for four methylsiloxanes with H₃O⁺ and OH⁻, but 30 (30%) too low against six etch rates of silica. In our own tests, three new searches in place of the one, with an earlier and less thorough way of following them up, moved 102 barriers by 4 kJ/mol (6%) on average, 13 of them by over 10, and by at most 26. Converging and vibrating the structures again in a triple-zeta basis on every atom moved 21 smaller cases' barriers by 1.2 kJ/mol (1.4%) on average, and by at most 4. The forces leave out the grid's response. Adding it, on a finer grid, moved 34 structures' free energies by 0.3 kJ/mol on average (0.4% of a typical barrier), and by at most 3.", "separate_reactants": {"about": "The zero of every level is the cluster alone at 1 mol/L, and the etchant together with its waters at 1 mol/L, each in the continuum. Its metal has taken up no more water there, so the other levels include any that it then binds.", "cluster": {"centre": "Si6", "centre's_charge": 2.12, "centre's_neighbours": [{"atoms": "Si6–O5", "group": "O(Zr), which leaves", "length_ang": 1.564, "bond_order": 0.9, "charge": -0.98, "hydrogen_bonds_accepted": 0}, {"atoms": "Si6–F7", "group": "F", "length_ang": 1.594, "bond_order": 0.64, "charge": -0.58, "hydrogen_bonds_accepted": 0, "angle_from_the_leaving_atom": 114}, {"atoms": "Si6–F8", "group": "F", "length_ang": 1.594, "bond_order": 0.64, "charge": -0.58, "hydrogen_bonds_accepted": 0, "angle_from_the_leaving_atom": 113}, {"atoms": "Si6–F9", "group": "F", "length_ang": 1.594, "bond_order": 0.64, "charge": -0.58, "hydrogen_bonds_accepted": 0, "angle_from_the_leaving_atom": 113}], "highest_filled_eV": -11.556, "lowest_empty_eV": 0.479}, "etchant_with_its_waters": {"molecules": "F⁻ + 3 H₂O", "highest_filled_eV": -11.043, "imaginary_modes_counted_as_real_per_cm": ["44i"]}}, "mechanism": "associative: the centre takes a new group, and the bond breaks afterwards", "lowest_path_found": [{"point": "the reactants' complex", "molecules": "SiZrH₇O₆F₃ + F⁻ + H₂O", "free_energy_at_25_C_kJ_per_mol": {"ωB97M-V": -30.9, "PBE0-D3(BJ)": -17.2, "r²SCAN-D4": -34.7, "LC-ωPBE-D3(BJ)": -21.6, "ωB97M-V in C-PCM": -62.3}, "energy_without_thermal_terms_by_ωB97M-V_kJ_per_mol": -117.8, "centre": "Si6", "centre's_charge": 2.08, "centre's_neighbours": [{"atoms": "Si6–O5", "group": "O(Zr), which leaves", "length_ang": 1.56, "bond_order": 0.94, "charge": -1.02, "hydrogen_bonds_accepted": 0}, {"atoms": "Si6–F7", "group": "F", "length_ang": 1.6, "bond_order": 0.63, "charge": -0.58, "hydrogen_bonds_accepted": 0, "angle_from_the_leaving_atom": 115}, {"atoms": "Si6–F8", "group": "F", "length_ang": 1.601, "bond_order": 0.63, "charge": -0.58, "hydrogen_bonds_accepted": 0, "angle_from_the_leaving_atom": 113}, {"atoms": "Si6–F9", "group": "F", "length_ang": 1.6, "bond_order": 0.63, "charge": -0.58, "hydrogen_bonds_accepted": 0, "angle_from_the_leaving_atom": 115}]}, {"point": "saddle 1", "what": "Between the two ends of its descents, Si6–F10 forms.", "unstable_mode_per_cm": "105i", "that_mode_mostly_changes": ["Si6–F10"], "free_energy_at_25_C_kJ_per_mol": {"ωB97M-V": -28.7, "PBE0-D3(BJ)": -9.9, "r²SCAN-D4": -31.4, "LC-ωPBE-D3(BJ)": -17.0, "ωB97M-V in C-PCM": -60.8}, "energy_without_thermal_terms_by_ωB97M-V_kJ_per_mol": -113.2, "centre": "Si6", "centre's_charge": 2.04, "centre's_neighbours": [{"atoms": "Si6–O5", "group": "O(Zr), which leaves", "length_ang": 1.574, "bond_order": 0.9, "charge": -0.99, "hydrogen_bonds_accepted": 0}, {"atoms": "Si6–F7", "group": "F", "length_ang": 1.635, "bond_order": 0.58, "charge": -0.61, "hydrogen_bonds_accepted": 0, "angle_from_the_leaving_atom": 105}, {"atoms": "Si6–F8", "group": "F", "length_ang": 1.606, "bond_order": 0.62, "charge": -0.58, "hydrogen_bonds_accepted": 0, "angle_from_the_leaving_atom": 120}, {"atoms": "Si6–F9", "group": "F", "length_ang": 1.606, "bond_order": 0.62, "charge": -0.58, "hydrogen_bonds_accepted": 0, "angle_from_the_leaving_atom": 120}, {"atoms": "Si6–F10", "group": "F", "length_ang": 2.355, "bond_order": 0.17, "charge": -0.66, "hydrogen_bonds_accepted": 2, "angle_from_the_leaving_atom": 84}]}, {"point": "intermediate 1", "what": "an adduct", "molecules": "SiZrH₇O₆F₄⁻ + H₂O", "free_energy_at_25_C_kJ_per_mol": {"ωB97M-V": -51.0, "PBE0-D3(BJ)": -29.8, "r²SCAN-D4": -50.5, "LC-ωPBE-D3(BJ)": -38.0, "ωB97M-V in C-PCM": -81.5}, "energy_without_thermal_terms_by_ωB97M-V_kJ_per_mol": -145.0, "centre": "Si6", "centre's_charge": 2.01, "centre's_neighbours": [{"atoms": "Si6–O5", "group": "O(Zr), which leaves", "length_ang": 1.616, "bond_order": 0.79, "charge": -0.98, "hydrogen_bonds_accepted": 0}, {"atoms": "Si6–F7", "group": "F", "length_ang": 1.742, "bond_order": 0.47, "charge": -0.63, "hydrogen_bonds_accepted": 1, "angle_from_the_leaving_atom": 93}, {"atoms": "Si6–F8", "group": "F", "length_ang": 1.64, "bond_order": 0.58, "charge": -0.61, "hydrogen_bonds_accepted": 0, "angle_from_the_leaving_atom": 122}, {"atoms": "Si6–F9", "group": "F", "length_ang": 1.637, "bond_order": 0.59, "charge": -0.61, "hydrogen_bonds_accepted": 0, "angle_from_the_leaving_atom": 121}, {"atoms": "Si6–F10", "group": "F", "length_ang": 1.724, "bond_order": 0.49, "charge": -0.63, "hydrogen_bonds_accepted": 1, "angle_from_the_leaving_atom": 94}]}, {"point": "saddle 2", "what": "Between the two ends of its descents, H17 moves from O13 to O11 and H22 moves from O11 to O5.", "unstable_mode_per_cm": "925i", "that_mode_mostly_changes": ["O5–H22", "O11–H22", "O13–H17", "O11–H17"], "free_energy_at_25_C_kJ_per_mol": {"ωB97M-V": -12.5, "PBE0-D3(BJ)": 0.4, "r²SCAN-D4": -25.5, "LC-ωPBE-D3(BJ)": -6.8, "ωB97M-V in C-PCM": -41.7}, "energy_without_thermal_terms_by_ωB97M-V_kJ_per_mol": -84.3, "centre": "Si6", "centre's_charge": 2.03, "centre's_neighbours": [{"atoms": "Si6–O5", "group": "O(Zr), which leaves", "length_ang": 1.64, "bond_order": 0.73, "charge": -0.95, "hydrogen_bonds_accepted": 1}, {"atoms": "Si6–F7", "group": "F", "length_ang": 1.734, "bond_order": 0.47, "charge": -0.62, "hydrogen_bonds_accepted": 1, "angle_from_the_leaving_atom": 93}, {"atoms": "Si6–F8", "group": "F", "length_ang": 1.641, "bond_order": 0.59, "charge": -0.61, "hydrogen_bonds_accepted": 0, "angle_from_the_leaving_atom": 120}, {"atoms": "Si6–F9", "group": "F", "length_ang": 1.638, "bond_order": 0.59, "charge": -0.6, "hydrogen_bonds_accepted": 0, "angle_from_the_leaving_atom": 121}, {"atoms": "Si6–F10", "group": "F", "length_ang": 1.696, "bond_order": 0.52, "charge": -0.65, "hydrogen_bonds_accepted": 0, "angle_from_the_leaving_atom": 93}], "other_changing_bonds": [{"atoms": "O5–H22", "length_ang": 1.257, "bond_order": 0.36}, {"atoms": "O11–H17", "length_ang": 1.106, "bond_order": 0.53}, {"atoms": "O11–H22", "length_ang": 1.17, "bond_order": 0.46}, {"atoms": "O13–H17", "length_ang": 1.35, "bond_order": 0.31}], "other_imaginary_modes_counted_as_real_per_cm": ["21i"]}, {"point": "intermediate 2", "what": "an adduct", "molecules": "SiZrH₇O₆F₄⁻ + H₂O", "free_energy_at_25_C_kJ_per_mol": {"ωB97M-V": -33.4, "PBE0-D3(BJ)": -14.1, "r²SCAN-D4": -35.6, "LC-ωPBE-D3(BJ)": -21.5, "ωB97M-V in C-PCM": -61.6}, "energy_without_thermal_terms_by_ωB97M-V_kJ_per_mol": -123.0, "centre": "Si6", "centre's_charge": 2.05, "centre's_neighbours": [{"atoms": "Si6–O5", "group": "OH(Zr), which leaves", "length_ang": 1.668, "bond_order": 0.68, "charge": -0.87, "hydrogen_bonds_accepted": 0}, {"atoms": "Si6–F7", "group": "F", "length_ang": 1.633, "bond_order": 0.6, "charge": -0.6, "hydrogen_bonds_accepted": 0, "angle_from_the_leaving_atom": 122}, {"atoms": "Si6–F8", "group": "F", "length_ang": 1.633, "bond_order": 0.6, "charge": -0.6, "hydrogen_bonds_accepted": 0, "angle_from_the_leaving_atom": 121}, {"atoms": "Si6–F9", "group": "F", "length_ang": 1.709, "bond_order": 0.49, "charge": -0.61, "hydrogen_bonds_accepted": 1, "angle_from_the_leaving_atom": 90}, {"atoms": "Si6–F10", "group": "F", "length_ang": 1.686, "bond_order": 0.53, "charge": -0.64, "hydrogen_bonds_accepted": 0, "angle_from_the_leaving_atom": 92}]}, {"point": "saddle 3", "what": "Between the two ends of its descents, Si6–O11 forms and H22 moves from O11 to O3.", "unstable_mode_per_cm": "91i", "that_mode_mostly_changes": ["Si6–O11"], "free_energy_at_25_C_kJ_per_mol": {"ωB97M-V": -15.3, "PBE0-D3(BJ)": 7.9, "r²SCAN-D4": -15.3, "LC-ωPBE-D3(BJ)": -1.7, "ωB97M-V in C-PCM": -39.5}, "energy_without_thermal_terms_by_ωB97M-V_kJ_per_mol": -104.4, "centre": "Si6", "centre's_charge": 2.04, "centre's_neighbours": [{"atoms": "Si6–O5", "group": "OH(Zr), which leaves", "length_ang": 1.702, "bond_order": 0.62, "charge": -0.84, "hydrogen_bonds_accepted": 0}, {"atoms": "Si6–F7", "group": "F", "length_ang": 1.63, "bond_order": 0.59, "charge": -0.61, "hydrogen_bonds_accepted": 0, "angle_from_the_leaving_atom": 109}, {"atoms": "Si6–F8", "group": "F", "length_ang": 1.68, "bond_order": 0.54, "charge": -0.64, "hydrogen_bonds_accepted": 0, "angle_from_the_leaving_atom": 89}, {"atoms": "Si6–F9", "group": "F", "length_ang": 1.642, "bond_order": 0.59, "charge": -0.6, "hydrogen_bonds_accepted": 0, "angle_from_the_leaving_atom": 145}, {"atoms": "Si6–F10", "group": "F", "length_ang": 1.693, "bond_order": 0.5, "charge": -0.6, "hydrogen_bonds_accepted": 1, "angle_from_the_leaving_atom": 88}, {"atoms": "Si6–O11", "group": "OH₂", "length_ang": 2.953, "bond_order": 0.06, "charge": -0.82, "hydrogen_bonds_accepted": 0, "angle_from_the_leaving_atom": 73}]}, {"point": "intermediate 3", "what": "an adduct", "molecules": "SiZrH₉O₇F₄⁻", "free_energy_at_25_C_kJ_per_mol": {"ωB97M-V": -62.0, "PBE0-D3(BJ)": -38.1, "r²SCAN-D4": -61.5, "LC-ωPBE-D3(BJ)": -53.4, "ωB97M-V in C-PCM": -89.9}, "energy_without_thermal_terms_by_ωB97M-V_kJ_per_mol": -152.0, "centre": "Si6", "centre's_charge": 1.97, "centre's_neighbours": [{"atoms": "Si6–O5", "group": "OH(Zr), which leaves", "length_ang": 1.841, "bond_order": 0.46, "charge": -0.83, "hydrogen_bonds_accepted": 0}, {"atoms": "Si6–F7", "group": "F", "length_ang": 1.706, "bond_order": 0.51, "charge": -0.65, "hydrogen_bonds_accepted": 0, "angle_from_the_leaving_atom": 87}, {"atoms": "Si6–F8", "group": "F", "length_ang": 1.735, "bond_order": 0.46, "charge": -0.61, "hydrogen_bonds_accepted": 1, "angle_from_the_leaving_atom": 89}, {"atoms": "Si6–F9", "group": "F", "length_ang": 1.704, "bond_order": 0.5, "charge": -0.66, "hydrogen_bonds_accepted": 0, "angle_from_the_leaving_atom": 90}, {"atoms": "Si6–F10", "group": "F", "length_ang": 1.698, "bond_order": 0.52, "charge": -0.65, "hydrogen_bonds_accepted": 0, "angle_from_the_leaving_atom": 177}, {"atoms": "Si6–O11", "group": "OH", "length_ang": 1.761, "bond_order": 0.54, "charge": -0.88, "hydrogen_bonds_accepted": 1, "angle_from_the_leaving_atom": 90}], "imaginary_modes_counted_as_real_per_cm": ["10i"]}, {"point": "saddle 4", "what": "Between the two ends of its descents, Si6–O5 breaks.", "unstable_mode_per_cm": "94i", "that_mode_mostly_changes": ["O5–Si6"], "free_energy_at_25_C_kJ_per_mol": {"ωB97M-V": -23.3, "PBE0-D3(BJ)": 0.7, "r²SCAN-D4": -22.3, "LC-ωPBE-D3(BJ)": -9.1, "ωB97M-V in C-PCM": -52.7}, "energy_without_thermal_terms_by_ωB97M-V_kJ_per_mol": -109.4, "centre": "Si6", "centre's_charge": 2.03, "centre's_neighbours": [{"atoms": "Si6–O5", "group": "OH(Zr), which leaves", "length_ang": 2.922, "bond_order": 0.07, "charge": -0.9, "hydrogen_bonds_accepted": 0}, {"atoms": "Si6–F7", "group": "F", "length_ang": 1.632, "bond_order": 0.59, "charge": -0.61, "hydrogen_bonds_accepted": 0, "angle_from_the_leaving_atom": 175}, {"atoms": "Si6–F8", "group": "F", "length_ang": 1.683, "bond_order": 0.54, "charge": -0.64, "hydrogen_bonds_accepted": 0, "angle_from_the_leaving_atom": 87}, {"atoms": "Si6–F9", "group": "F", "length_ang": 1.702, "bond_order": 0.49, "charge": -0.61, "hydrogen_bonds_accepted": 1, "angle_from_the_leaving_atom": 84}, {"atoms": "Si6–F10", "group": "F", "length_ang": 1.649, "bond_order": 0.58, "charge": -0.61, "hydrogen_bonds_accepted": 0, "angle_from_the_leaving_atom": 70}, {"atoms": "Si6–O11", "group": "OH", "length_ang": 1.687, "bond_order": 0.66, "charge": -0.88, "hydrogen_bonds_accepted": 1, "angle_from_the_leaving_atom": 76}]}, {"point": "the products' complex", "molecules": "ZrH₈O₆ + SiHOF₄⁻", "free_energy_at_25_C_kJ_per_mol": {"ωB97M-V": -39.7, "PBE0-D3(BJ)": -20.6, "r²SCAN-D4": -40.6, "LC-ωPBE-D3(BJ)": -28.9, "ωB97M-V in C-PCM": -68.3}, "energy_without_thermal_terms_by_ωB97M-V_kJ_per_mol": -122.3, "centre": "Si6", "centre's_charge": 2.04, "centre's_neighbours": [{"atoms": "Si6–O5", "group": "OH(Zr), which leaves", "length_ang": 3.786, "bond_order": 0, "charge": -0.88, "hydrogen_bonds_accepted": 1}, {"atoms": "Si6–F7", "group": "F", "length_ang": 1.639, "bond_order": 0.59, "charge": -0.61, "hydrogen_bonds_accepted": 0}, {"atoms": "Si6–F8", "group": "F", "length_ang": 1.636, "bond_order": 0.59, "charge": -0.6, "hydrogen_bonds_accepted": 0}, {"atoms": "Si6–F9", "group": "F", "length_ang": 1.733, "bond_order": 0.47, "charge": -0.62, "hydrogen_bonds_accepted": 1}, {"atoms": "Si6–F10", "group": "F", "length_ang": 1.684, "bond_order": 0.53, "charge": -0.65, "hydrogen_bonds_accepted": 0}, {"atoms": "Si6–O11", "group": "OH", "length_ang": 1.648, "bond_order": 0.73, "charge": -0.93, "hydrogen_bonds_accepted": 1}]}], "barrier": {"at_25_C_kJ_per_mol": {"ωB97M-V": 38.7, "PBE0-D3(BJ)": 38.8, "r²SCAN-D4": 39.3, "LC-ωPBE-D3(BJ)": 44.3, "ωB97M-V in C-PCM": 41.9}, "range_over_the_methods_kJ_per_mol": 5.6, "that_range_as_percent_of_ωB97M-V's_barrier": 14, "by_ωB97M-V_it_runs": "from intermediate 3 to saddle 4", "its_parts_by_ωB97M-V_kJ_per_mol": {"energy_in_a_vacuum": -5.0, "the_continuum": 47.6, "zero_point_energy": -3.0, "thermal_enthalpy": 0.7, "minus_T_times_entropy": -1.6}, "the_same_rise_by_the_structures'_B3LYP-D4_kJ_per_mol": 41.7}, "rates": [{"celsius": 25, "barrier_by_ωB97M-V_kJ_per_mol": 38.7, "log10_of_the_rate_per_second_with_1_mol_per_L_of_etchant": {"ωB97M-V": 6.0, "PBE0-D3(BJ)": 6.0, "r²SCAN-D4": 5.9, "LC-ωPBE-D3(BJ)": 5.0, "ωB97M-V in C-PCM": 5.4}}, {"celsius": 80, "barrier_by_ωB97M-V_kJ_per_mol": 38.8, "log10_of_the_rate_per_second_with_1_mol_per_L_of_etchant": {"ωB97M-V": 7.1, "PBE0-D3(BJ)": 7.1, "r²SCAN-D4": 7.1, "LC-ωPBE-D3(BJ)": 6.3, "ωB97M-V in C-PCM": 6.6}}], "another_path": {"mechanism": "associative: the centre takes a new group, and the bond breaks afterwards", "points": ["the reactants' complex", "saddle 1", "intermediate 1", {"point": "saddle 5", "what": "Between the two ends of its descents, Si6–O11 forms.", "unstable_mode_per_cm": "57i", "that_mode_mostly_changes": ["Si6–O11"], "free_energy_at_25_C_kJ_per_mol": {"ωB97M-V": -35.0, "PBE0-D3(BJ)": -9.6, "r²SCAN-D4": -31.6, "LC-ωPBE-D3(BJ)": -21.2, "ωB97M-V in C-PCM": -61.3}, "energy_without_thermal_terms_by_ωB97M-V_kJ_per_mol": -114.2, "note": "By ωB97M-V, with the thermal terms, it lies under a neighbouring minimum, and so is no barrier from that side.", "centre": "Si6", "centre's_charge": 1.99, "centre's_neighbours": [{"atoms": "Si6–O5", "group": "O(Zr), which leaves", "length_ang": 1.618, "bond_order": 0.78, "charge": -0.99, "hydrogen_bonds_accepted": 0}, {"atoms": "Si6–F7", "group": "F", "length_ang": 1.671, "bond_order": 0.55, "charge": -0.63, "hydrogen_bonds_accepted": 0, "angle_from_the_leaving_atom": 105}, {"atoms": "Si6–F8", "group": "F", "length_ang": 1.708, "bond_order": 0.5, "charge": -0.61, "hydrogen_bonds_accepted": 1, "angle_from_the_leaving_atom": 103}, {"atoms": "Si6–F9", "group": "F", "length_ang": 1.667, "bond_order": 0.56, "charge": -0.62, "hydrogen_bonds_accepted": 0, "angle_from_the_leaving_atom": 107}, {"atoms": "Si6–F10", "group": "F", "length_ang": 1.707, "bond_order": 0.5, "charge": -0.61, "hydrogen_bonds_accepted": 1, "angle_from_the_leaving_atom": 102}, {"atoms": "Si6–O11", "group": "OH₂", "length_ang": 3.025, "bond_order": 0.05, "charge": -0.79, "hydrogen_bonds_accepted": 0, "angle_from_the_leaving_atom": 173}]}, {"point": "intermediate 4", "what": "an adduct", "molecules": "SiZrH₉O₇F₄⁻", "free_energy_at_25_C_kJ_per_mol": {"ωB97M-V": -31.3, "PBE0-D3(BJ)": -7.2, "r²SCAN-D4": -31.8, "LC-ωPBE-D3(BJ)": -20.5, "ωB97M-V in C-PCM": -57.6}, "energy_without_thermal_terms_by_ωB97M-V_kJ_per_mol": -126.4, "centre": "Si6", "centre's_charge": 1.96, "centre's_neighbours": [{"atoms": "Si6–O5", "group": "O(Zr), which leaves", "length_ang": 1.699, "bond_order": 0.63, "charge": -0.92, "hydrogen_bonds_accepted": 0}, {"atoms": "Si6–F7", "group": "F", "length_ang": 1.688, "bond_order": 0.52, "charge": -0.65, "hydrogen_bonds_accepted": 0, "angle_from_the_leaving_atom": 96}, {"atoms": "Si6–F8", "group": "F", "length_ang": 1.752, "bond_order": 0.45, "charge": -0.62, "hydrogen_bonds_accepted": 1, "angle_from_the_leaving_atom": 91}, {"atoms": "Si6–F9", "group": "F", "length_ang": 1.699, "bond_order": 0.5, "charge": -0.66, "hydrogen_bonds_accepted": 0, "angle_from_the_leaving_atom": 93}, {"atoms": "Si6–F10", "group": "F", "length_ang": 1.705, "bond_order": 0.51, "charge": -0.66, "hydrogen_bonds_accepted": 0, "angle_from_the_leaving_atom": 172}, {"atoms": "Si6–O11", "group": "OH₂", "length_ang": 1.943, "bond_order": 0.36, "charge": -0.71, "hydrogen_bonds_accepted": 0, "angle_from_the_leaving_atom": 88}]}, {"point": "saddle 6", "what": "Between the two ends of its descents, H18 moves from O11 to O13.", "unstable_mode_per_cm": "666i", "that_mode_mostly_changes": ["O13–H18", "O11–H18"], "free_energy_at_25_C_kJ_per_mol": {"ωB97M-V": -33.5, "PBE0-D3(BJ)": -12.7, "r²SCAN-D4": -38.6, "LC-ωPBE-D3(BJ)": -25.9, "ωB97M-V in C-PCM": -57.0}, "energy_without_thermal_terms_by_ωB97M-V_kJ_per_mol": -120.4, "note": "By ωB97M-V, with the thermal terms, it lies under a neighbouring minimum, and so is no barrier from that side.", "centre": "Si6", "centre's_charge": 1.95, "centre's_neighbours": [{"atoms": "Si6–O5", "group": "O(Zr), which leaves", "length_ang": 1.72, "bond_order": 0.6, "charge": -0.9, "hydrogen_bonds_accepted": 0}, {"atoms": "Si6–F7", "group": "F", "length_ang": 1.702, "bond_order": 0.51, "charge": -0.66, "hydrogen_bonds_accepted": 0, "angle_from_the_leaving_atom": 94}, {"atoms": "Si6–F8", "group": "F", "length_ang": 1.706, "bond_order": 0.5, "charge": -0.66, "hydrogen_bonds_accepted": 0, "angle_from_the_leaving_atom": 92}, {"atoms": "Si6–F9", "group": "F", "length_ang": 1.715, "bond_order": 0.5, "charge": -0.66, "hydrogen_bonds_accepted": 0, "angle_from_the_leaving_atom": 176}, {"atoms": "Si6–F10", "group": "F", "length_ang": 1.766, "bond_order": 0.44, "charge": -0.63, "hydrogen_bonds_accepted": 1, "angle_from_the_leaving_atom": 91}, {"atoms": "Si6–O11", "group": "OH₂", "length_ang": 1.849, "bond_order": 0.45, "charge": -0.79, "hydrogen_bonds_accepted": 0, "angle_from_the_leaving_atom": 89}], "other_changing_bonds": [{"atoms": "O11–H18", "length_ang": 1.198, "bond_order": 0.43}, {"atoms": "O13–H18", "length_ang": 1.219, "bond_order": 0.41}]}, {"point": "intermediate 5", "what": "an adduct", "molecules": "SiZrH₉O₇F₄⁻", "free_energy_at_25_C_kJ_per_mol": {"ωB97M-V": -29.1, "PBE0-D3(BJ)": -5.0, "r²SCAN-D4": -28.6, "LC-ωPBE-D3(BJ)": -19.4, "ωB97M-V in C-PCM": -52.0}, "energy_without_thermal_terms_by_ωB97M-V_kJ_per_mol": -123.3, "centre": "Si6", "centre's_charge": 1.94, "centre's_neighbours": [{"atoms": "Si6–O5", "group": "O(Zr), which leaves", "length_ang": 1.738, "bond_order": 0.58, "charge": -0.88, "hydrogen_bonds_accepted": 0}, {"atoms": "Si6–F7", "group": "F", "length_ang": 1.723, "bond_order": 0.49, "charge": -0.66, "hydrogen_bonds_accepted": 0, "angle_from_the_leaving_atom": 178}, {"atoms": "Si6–F8", "group": "F", "length_ang": 1.714, "bond_order": 0.49, "charge": -0.67, "hydrogen_bonds_accepted": 0, "angle_from_the_leaving_atom": 92}, {"atoms": "Si6–F9", "group": "F", "length_ang": 1.715, "bond_order": 0.5, "charge": -0.66, "hydrogen_bonds_accepted": 0, "angle_from_the_leaving_atom": 92}, {"atoms": "Si6–F10", "group": "F", "length_ang": 1.783, "bond_order": 0.42, "charge": -0.62, "hydrogen_bonds_accepted": 1, "angle_from_the_leaving_atom": 91}, {"atoms": "Si6–O11", "group": "OH", "length_ang": 1.787, "bond_order": 0.52, "charge": -0.89, "hydrogen_bonds_accepted": 1, "angle_from_the_leaving_atom": 90}]}, {"point": "saddle 7", "what": "Between the two ends of its descents, Si6–F10 breaks.", "unstable_mode_per_cm": "129i", "that_mode_mostly_changes": ["Si6–F10"], "free_energy_at_25_C_kJ_per_mol": {"ωB97M-V": 0.1, "PBE0-D3(BJ)": 18.9, "r²SCAN-D4": -4.1, "LC-ωPBE-D3(BJ)": 7.5, "ωB97M-V in C-PCM": -27.3}, "energy_without_thermal_terms_by_ωB97M-V_kJ_per_mol": -82.0, "centre": "Si6", "centre's_charge": 1.97, "centre's_neighbours": [{"atoms": "Si6–O5", "group": "O(Zr), which leaves", "length_ang": 1.678, "bond_order": 0.67, "charge": -0.91, "hydrogen_bonds_accepted": 0}, {"atoms": "Si6–F7", "group": "F", "length_ang": 1.696, "bond_order": 0.53, "charge": -0.64, "hydrogen_bonds_accepted": 0, "angle_from_the_leaving_atom": 161}, {"atoms": "Si6–F8", "group": "F", "length_ang": 1.655, "bond_order": 0.55, "charge": -0.63, "hydrogen_bonds_accepted": 0, "angle_from_the_leaving_atom": 102}, {"atoms": "Si6–F9", "group": "F", "length_ang": 1.689, "bond_order": 0.53, "charge": -0.64, "hydrogen_bonds_accepted": 0, "angle_from_the_leaving_atom": 91}, {"atoms": "Si6–F10", "group": "F", "length_ang": 2.621, "bond_order": 0.1, "charge": -0.65, "hydrogen_bonds_accepted": 1, "angle_from_the_leaving_atom": 82}, {"atoms": "Si6–O11", "group": "OH", "length_ang": 1.735, "bond_order": 0.59, "charge": -0.88, "hydrogen_bonds_accepted": 1, "angle_from_the_leaving_atom": 90}], "other_imaginary_modes_counted_as_real_per_cm": ["69i"]}, {"point": "intermediate 6", "what": "an adduct", "molecules": "SiZrH₉O₇F₃ + F⁻", "free_energy_at_25_C_kJ_per_mol": {"ωB97M-V": -39.8, "PBE0-D3(BJ)": -24.0, "r²SCAN-D4": -42.4, "LC-ωPBE-D3(BJ)": -34.8, "ωB97M-V in C-PCM": -69.6}, "energy_without_thermal_terms_by_ωB97M-V_kJ_per_mol": -134.7, "centre": "Si6", "centre's_charge": 1.97, "centre's_neighbours": [{"atoms": "Si6–O5", "group": "O(Zr), which leaves", "length_ang": 1.637, "bond_order": 0.74, "charge": -0.95, "hydrogen_bonds_accepted": 0}, {"atoms": "Si6–F7", "group": "F", "length_ang": 1.644, "bond_order": 0.59, "charge": -0.6, "hydrogen_bonds_accepted": 0, "angle_from_the_leaving_atom": 119}, {"atoms": "Si6–F8", "group": "F", "length_ang": 1.754, "bond_order": 0.45, "charge": -0.63, "hydrogen_bonds_accepted": 1, "angle_from_the_leaving_atom": 92}, {"atoms": "Si6–F9", "group": "F", "length_ang": 1.71, "bond_order": 0.5, "charge": -0.66, "hydrogen_bonds_accepted": 0, "angle_from_the_leaving_atom": 95}, {"atoms": "Si6–O11", "group": "OH", "length_ang": 1.683, "bond_order": 0.67, "charge": -0.91, "hydrogen_bonds_accepted": 1, "angle_from_the_leaving_atom": 118}]}, {"point": "saddle 8", "what": "Between the two ends of its descents, H19 moves from F10 to O5.", "unstable_mode_per_cm": "149i", "that_mode_mostly_changes": ["O5–H19", "F10–H19"], "free_energy_at_25_C_kJ_per_mol": {"ωB97M-V": -27.6, "PBE0-D3(BJ)": -10.1, "r²SCAN-D4": -31.1, "LC-ωPBE-D3(BJ)": -21.5, "ωB97M-V in C-PCM": -54.9}, "energy_without_thermal_terms_by_ωB97M-V_kJ_per_mol": -107.3, "note": "By ωB97M-V, with the thermal terms, it lies under a neighbouring minimum, and so is no barrier from that side.", "centre": "Si6", "centre's_charge": 1.98, "centre's_neighbours": [{"atoms": "Si6–O5", "group": "O(Zr), which leaves", "length_ang": 1.662, "bond_order": 0.68, "charge": -0.93, "hydrogen_bonds_accepted": 1}, {"atoms": "Si6–F7", "group": "F", "length_ang": 1.714, "bond_order": 0.5, "charge": -0.66, "hydrogen_bonds_accepted": 0, "angle_from_the_leaving_atom": 92}, {"atoms": "Si6–F8", "group": "F", "length_ang": 1.645, "bond_order": 0.58, "charge": -0.61, "hydrogen_bonds_accepted": 0, "angle_from_the_leaving_atom": 116}, {"atoms": "Si6–F9", "group": "F", "length_ang": 1.74, "bond_order": 0.46, "charge": -0.62, "hydrogen_bonds_accepted": 1, "angle_from_the_leaving_atom": 92}, {"atoms": "Si6–O11", "group": "OH", "length_ang": 1.666, "bond_order": 0.72, "charge": -0.92, "hydrogen_bonds_accepted": 0, "angle_from_the_leaving_atom": 124}], "other_changing_bonds": [{"atoms": "O5–H19", "length_ang": 1.239, "bond_order": 0.38}, {"atoms": "F10–H19", "length_ang": 1.12, "bond_order": 0.43}]}, {"point": "intermediate 7", "what": "an adduct", "molecules": "SiZrH₉O₇F₃ + F⁻", "free_energy_at_25_C_kJ_per_mol": {"ωB97M-V": -25.1, "PBE0-D3(BJ)": -9.0, "r²SCAN-D4": -28.0, "LC-ωPBE-D3(BJ)": -19.6, "ωB97M-V in C-PCM": -54.7}, "energy_without_thermal_terms_by_ωB97M-V_kJ_per_mol": -118.4, "centre": "Si6", "centre's_charge": 2.01, "centre's_neighbours": [{"atoms": "Si6–O5", "group": "OH(Zr), which leaves", "length_ang": 1.701, "bond_order": 0.62, "charge": -0.84, "hydrogen_bonds_accepted": 0}, {"atoms": "Si6–F7", "group": "F", "length_ang": 1.704, "bond_order": 0.48, "charge": -0.62, "hydrogen_bonds_accepted": 1, "angle_from_the_leaving_atom": 89}, {"atoms": "Si6–F8", "group": "F", "length_ang": 1.636, "bond_order": 0.6, "charge": -0.6, "hydrogen_bonds_accepted": 0, "angle_from_the_leaving_atom": 119}, {"atoms": "Si6–F9", "group": "F", "length_ang": 1.7, "bond_order": 0.52, "charge": -0.65, "hydrogen_bonds_accepted": 0, "angle_from_the_leaving_atom": 90}, {"atoms": "Si6–O11", "group": "OH", "length_ang": 1.662, "bond_order": 0.71, "charge": -0.91, "hydrogen_bonds_accepted": 1, "angle_from_the_leaving_atom": 119}]}, {"point": "saddle 9", "what": "Between the two ends of its descents, Si6–F10 forms and H19 moves from F10 to O12.", "unstable_mode_per_cm": "52i", "that_mode_mostly_changes": ["Si6–F10"], "free_energy_at_25_C_kJ_per_mol": {"ωB97M-V": -6.2, "PBE0-D3(BJ)": 10.9, "r²SCAN-D4": -9.2, "LC-ωPBE-D3(BJ)": -0.3, "ωB97M-V in C-PCM": -40.4}, "energy_without_thermal_terms_by_ωB97M-V_kJ_per_mol": -85.2, "centre": "Si6", "centre's_charge": 2.01, "centre's_neighbours": [{"atoms": "Si6–O5", "group": "OH(Zr), which leaves", "length_ang": 1.754, "bond_order": 0.55, "charge": -0.84, "hydrogen_bonds_accepted": 0}, {"atoms": "Si6–F7", "group": "F", "length_ang": 1.634, "bond_order": 0.58, "charge": -0.61, "hydrogen_bonds_accepted": 0, "angle_from_the_leaving_atom": 97}, {"atoms": "Si6–F8", "group": "F", "length_ang": 1.66, "bond_order": 0.57, "charge": -0.61, "hydrogen_bonds_accepted": 0, "angle_from_the_leaving_atom": 88}, {"atoms": "Si6–F9", "group": "F", "length_ang": 1.686, "bond_order": 0.54, "charge": -0.63, "hydrogen_bonds_accepted": 0, "angle_from_the_leaving_atom": 166}, {"atoms": "Si6–F10", "group": "FH", "length_ang": 3.02, "bond_order": 0.04, "charge": -0.64, "hydrogen_bonds_accepted": 0, "angle_from_the_leaving_atom": 80}, {"atoms": "Si6–O11", "group": "OH", "length_ang": 1.686, "bond_order": 0.66, "charge": -0.87, "hydrogen_bonds_accepted": 1, "angle_from_the_leaving_atom": 88}], "other_changing_bonds": [{"atoms": "F10–H19", "length_ang": 1.085, "bond_order": 0.46}, {"atoms": "O12–H19", "length_ang": 1.273, "bond_order": 0.36}]}, "intermediate 3", "saddle 4", "the products' complex"], "barrier_at_25_C_kJ_per_mol": {"ωB97M-V": 51.1, "PBE0-D3(BJ)": 48.7, "r²SCAN-D4": 46.4, "LC-ωPBE-D3(BJ)": 45.5, "ωB97M-V in C-PCM": 54.1}}, "other_minima": [{"point": "intermediate 8", "what": "an adduct", "molecules": "SiZrH₉O₇F₄⁻", "free_energy_at_25_C_kJ_per_mol": {"ωB97M-V": -43.7, "PBE0-D3(BJ)": -20.1, "r²SCAN-D4": -44.6, "LC-ωPBE-D3(BJ)": -34.6, "ωB97M-V in C-PCM": -69.7}, "energy_without_thermal_terms_by_ωB97M-V_kJ_per_mol": -134.0, "centre": "Si6", "centre's_charge": 1.98, "centre's_neighbours": [{"atoms": "Si6–O5", "group": "OH(Zr), which leaves", "length_ang": 1.781, "bond_order": 0.51, "charge": -0.85, "hydrogen_bonds_accepted": 0}, {"atoms": "Si6–F7", "group": "F", "length_ang": 1.685, "bond_order": 0.53, "charge": -0.64, "hydrogen_bonds_accepted": 0, "angle_from_the_leaving_atom": 93}, {"atoms": "Si6–F8", "group": "F", "length_ang": 1.688, "bond_order": 0.52, "charge": -0.65, "hydrogen_bonds_accepted": 0, "angle_from_the_leaving_atom": 174}, {"atoms": "Si6–F9", "group": "F", "length_ang": 1.695, "bond_order": 0.51, "charge": -0.65, "hydrogen_bonds_accepted": 0, "angle_from_the_leaving_atom": 89}, {"atoms": "Si6–F10", "group": "F", "length_ang": 1.706, "bond_order": 0.49, "charge": -0.63, "hydrogen_bonds_accepted": 1, "angle_from_the_leaving_atom": 89}, {"atoms": "Si6–O11", "group": "OH₂", "length_ang": 1.882, "bond_order": 0.41, "charge": -0.73, "hydrogen_bonds_accepted": 0, "angle_from_the_leaving_atom": 87}]}], "ways_into_side_wells": [{"from": "the reactants' complex", "to": "an adduct", "point": "saddle 10", "what": "Between the two ends of its descents, Si6–O11 forms.", "unstable_mode_per_cm": "171i", "that_mode_mostly_changes": ["Si6–O11"], "free_energy_at_25_C_kJ_per_mol": {"ωB97M-V": -13.3, "PBE0-D3(BJ)": 3.2, "r²SCAN-D4": -15.7, "LC-ωPBE-D3(BJ)": -4.5, "ωB97M-V in C-PCM": -48.1}, "energy_without_thermal_terms_by_ωB97M-V_kJ_per_mol": -99.4, "centre": "Si6", "centre's_charge": 2.02, "centre's_neighbours": [{"atoms": "Si6–O5", "group": "O(Zr), which leaves", "length_ang": 1.581, "bond_order": 0.87, "charge": -1.0, "hydrogen_bonds_accepted": 0}, {"atoms": "Si6–F7", "group": "F", "length_ang": 1.615, "bond_order": 0.61, "charge": -0.59, "hydrogen_bonds_accepted": 0, "angle_from_the_leaving_atom": 121}, {"atoms": "Si6–F8", "group": "F", "length_ang": 1.648, "bond_order": 0.57, "charge": -0.62, "hydrogen_bonds_accepted": 0, "angle_from_the_leaving_atom": 102}, {"atoms": "Si6–F9", "group": "F", "length_ang": 1.616, "bond_order": 0.61, "charge": -0.59, "hydrogen_bonds_accepted": 0, "angle_from_the_leaving_atom": 121}, {"atoms": "Si6–O11", "group": "OH₂", "length_ang": 2.198, "bond_order": 0.24, "charge": -0.72, "hydrogen_bonds_accepted": 1, "angle_from_the_leaving_atom": 85}]}, {"from": "an adduct", "to": "intermediate 6", "point": "saddle 11", "what": "Between the two ends of its descents, H22 moves from O11 to F10.", "unstable_mode_per_cm": "376i", "that_mode_mostly_changes": ["O11–H22"], "free_energy_at_25_C_kJ_per_mol": {"ωB97M-V": 13.6, "PBE0-D3(BJ)": 33.2, "r²SCAN-D4": 15.7, "LC-ωPBE-D3(BJ)": 25.1, "ωB97M-V in C-PCM": -19.2}, "energy_without_thermal_terms_by_ωB97M-V_kJ_per_mol": -69.6, "centre": "Si6", "centre's_charge": 1.98, "centre's_neighbours": [{"atoms": "Si6–O5", "group": "O(Zr), which leaves", "length_ang": 1.619, "bond_order": 0.79, "charge": -0.98, "hydrogen_bonds_accepted": 0}, {"atoms": "Si6–F7", "group": "F", "length_ang": 1.679, "bond_order": 0.53, "charge": -0.6, "hydrogen_bonds_accepted": 1, "angle_from_the_leaving_atom": 118}, {"atoms": "Si6–F8", "group": "F", "length_ang": 1.705, "bond_order": 0.52, "charge": -0.65, "hydrogen_bonds_accepted": 0, "angle_from_the_leaving_atom": 95}, {"atoms": "Si6–F9", "group": "F", "length_ang": 1.654, "bond_order": 0.58, "charge": -0.61, "hydrogen_bonds_accepted": 0, "angle_from_the_leaving_atom": 123}, {"atoms": "Si6–O11", "group": "OH", "length_ang": 1.772, "bond_order": 0.54, "charge": -0.89, "hydrogen_bonds_accepted": 2, "angle_from_the_leaving_atom": 93}], "other_changing_bonds": [{"atoms": "F10–H22", "length_ang": 0.952, "bond_order": 0.68}, {"atoms": "O11–H22", "length_ang": 2.142, "bond_order": 0.03}]}, {"from": "intermediate 3", "to": "intermediate 8", "point": "saddle 12", "what": "Between the two ends of its descents, H22 moves from O4 to O11.", "unstable_mode_per_cm": "621i", "that_mode_mostly_changes": ["O4–H22", "O11–H22"], "free_energy_at_25_C_kJ_per_mol": {"ωB97M-V": -38.4, "PBE0-D3(BJ)": -15.8, "r²SCAN-D4": -41.4, "LC-ωPBE-D3(BJ)": -30.9, "ωB97M-V in C-PCM": -64.8}, "energy_without_thermal_terms_by_ωB97M-V_kJ_per_mol": -123.8, "centre": "Si6", "centre's_charge": 1.97, "centre's_neighbours": [{"atoms": "Si6–O5", "group": "OH(Zr), which leaves", "length_ang": 1.793, "bond_order": 0.5, "charge": -0.85, "hydrogen_bonds_accepted": 0}, {"atoms": "Si6–F7", "group": "F", "length_ang": 1.698, "bond_order": 0.52, "charge": -0.65, "hydrogen_bonds_accepted": 0, "angle_from_the_leaving_atom": 91}, {"atoms": "Si6–F8", "group": "F", "length_ang": 1.702, "bond_order": 0.5, "charge": -0.66, "hydrogen_bonds_accepted": 0, "angle_from_the_leaving_atom": 89}, {"atoms": "Si6–F9", "group": "F", "length_ang": 1.697, "bond_order": 0.52, "charge": -0.65, "hydrogen_bonds_accepted": 0, "angle_from_the_leaving_atom": 177}, {"atoms": "Si6–F10", "group": "F", "length_ang": 1.716, "bond_order": 0.48, "charge": -0.63, "hydrogen_bonds_accepted": 1, "angle_from_the_leaving_atom": 89}, {"atoms": "Si6–O11", "group": "OH₂", "length_ang": 1.832, "bond_order": 0.46, "charge": -0.79, "hydrogen_bonds_accepted": 0, "angle_from_the_leaving_atom": 89}], "other_changing_bonds": [{"atoms": "O4–H22", "length_ang": 1.21, "bond_order": 0.41}, {"atoms": "O11–H22", "length_ang": 1.204, "bond_order": 0.42}]}], "net_reaction": {"about": "That bond's reaction with the neutral reagent, between separate molecules in the continuum with no explicit water, each at 1 mol/L but for water, which is pure. Against eight measured equilibria, ωB97M-V's net reactions are 28 kJ/mol (109%) too favourable for the four in which HF replaces a borate's OH, and 6 (47%) off on average for the rest. Against the NBS tables (Wagman et al., J. Phys. Chem. Ref. Data 11, Suppl. 2, 1982), ωB97M-V in SMD hydrates a lone HF 14 kJ/mol (43%) too weakly, and a water 4 kJ/mol (16%) too strongly, which by itself makes the side with HF too high.", "smiles": "F + [OH][Zr]([OH])([OH])[O][Si](F)(F)F >> F[Si](F)(F)F + [OH][Zr]([OH])([OH])[OH]", "free_energy_at_25_C_kJ_per_mol": {"ωB97M-V": 14.1, "PBE0-D3(BJ)": 15.0, "r²SCAN-D4": 8.6, "LC-ωPBE-D3(BJ)": 18.6, "CCSD(T)": 13.4, "ωB97M-V in C-PCM": 12.9}, "energy_without_thermal_terms_by_ωB97M-V_kJ_per_mol": 28.3}, "other_saddles_or_held_points": {"about": "These are the structures' own B3LYP-D4 energies, with no thermal terms, above the reactants' complex. None is on the paths above.", "list": [{"between": ["intermediate 8", "intermediate 2"], "is_a_saddle": true, "energy_kJ_per_mol": 37.4, "changing_bonds_ang": ["Si–O 2.98"]}]}, "starts_in_the_search": 10151, "series": ["SiF₃ bound to a metal through O, in which what changes is the group that leaves", "SiF₃–OZr(OH)₃ with each etchant"], "structures_ang": {"the separate cluster": ["O -0.303 1.540 -2.015", "Zr -0.789 0.687 -0.309", "O -1.140 2.047 1.068", "O -2.361 -0.472 -0.546", "O 0.768 -0.471 0.300", "Si 1.858 -1.507 0.729", "F 2.170 -2.601 -0.387", "F 3.264 -0.834 1.065", "F 1.464 -2.335 2.033", "H -0.682 1.417 -2.898", "H -1.049 3.010 1.025", "H -3.201 -0.481 -0.064"], "the reactants' complex": ["O 2.063 -2.307 0.548", "Zr 0.556 -1.208 -0.208", "O 0.127 -2.208 -1.904", "O -0.958 -1.819 0.933", "O 1.860 0.141 -1.213", "Si 1.889 1.502 -1.976", "F 1.036 1.538 -3.329", "F 3.362 1.925 -2.438", "F 1.371 2.759 -1.132", "F -1.236 1.814 1.296", "O -2.686 -0.096 2.343", "O 0.829 0.364 1.506", "O -0.953 0.503 -0.875", "H 2.104 -2.693 1.433", "H -0.674 -2.727 -2.062", "H -1.626 -1.308 1.438", "H -1.801 0.160 -1.195", "H -2.207 0.692 1.969", "H 1.635 0.899 1.449", "H 0.057 1.017 1.528", "H -1.167 1.097 -0.090", "H -3.583 -0.044 1.981"], "saddle 1": ["O 1.852 -1.774 1.694", "Zr 0.056 -1.041 1.141", "O -0.617 -0.522 2.981", "O -0.918 -2.803 0.973", "O 0.633 -0.796 -0.848", "Si 1.441 -0.285 -2.098", "F 1.904 -1.644 -2.880", "F 0.668 0.402 -3.326", "F 2.903 0.346 -1.891", "F 0.933 1.853 -1.249", "O -1.640 1.882 -1.416", "O 0.767 1.146 1.132", "O -1.919 -0.078 0.342", "H 2.185 -1.832 2.600", "H -0.614 0.343 3.412", "H -1.819 -2.928 0.646", "H -2.545 0.222 1.018", "H -0.641 1.914 -1.438", "H 0.852 1.521 0.188", "H 0.287 1.796 1.665", "H -1.857 0.660 -0.336", "H -1.911 1.620 -2.309"], "intermediate 1": ["O 2.533 0.568 1.531", "Zr 0.908 0.833 0.371", "O 1.611 2.441 -0.626", "O -0.370 1.706 1.713", "O 0.044 -0.990 0.573", "Si -0.640 -2.323 -0.031", "F 0.790 -2.760 -0.924", "F -1.451 -2.320 -1.456", "F -0.535 -3.762 0.745", "F -2.142 -2.044 0.768", "O -2.761 0.685 0.735", "O 1.849 -0.348 -1.433", "O -0.869 1.014 -1.210", "H 2.651 -0.142 2.177", "H 1.562 2.741 -1.543", "H -0.354 2.656 1.895", "H -1.710 0.919 -0.693", "H -2.630 -0.280 0.828", "H 1.669 -1.312 -1.356", "H 2.786 -0.240 -1.654", "H -0.925 1.875 -1.654", "H -2.013 1.082 1.244"], "saddle 2": ["O 2.111 1.104 -0.216", "Zr 0.700 0.429 1.075", "O 0.958 1.846 2.487", "O 1.742 -1.097 1.867", "O -0.162 -0.662 -0.662", "Si -0.102 -0.641 -2.302", "F -0.073 1.092 -2.358", "F -1.487 -0.575 -3.180", "F 1.330 -0.626 -3.097", "F -0.138 -2.332 -2.426", "O -1.675 -2.122 0.505", "O -0.729 2.026 0.057", "O -1.112 -0.311 2.016", "H 2.039 1.299 -1.160", "H 0.755 2.791 2.457", "H 2.535 -1.504 1.492", "H -1.547 -1.378 1.313", "H -1.259 -2.949 0.797", "H -0.623 1.893 -0.912", "H -0.505 2.954 0.228", "H -1.840 0.302 2.192", "H -0.918 -1.539 -0.171"], "intermediate 2": ["O 0.432 -1.966 0.920", "Zr 1.018 -0.853 -0.666", "O 2.463 0.266 0.275", "O 2.145 -2.232 -1.603", "O -0.594 0.703 0.270", "Si -2.007 0.711 1.157", "F -2.088 0.038 2.643", "F -3.381 1.342 0.540", "F -2.444 -0.801 0.490", "F -1.632 2.202 1.848", "O 1.237 2.656 0.415", "O -0.986 -1.749 -1.523", "O 0.829 0.403 -2.244", "H -0.435 -2.120 1.317", "H 2.833 -0.026 1.120", "H 2.361 -3.097 -1.229", "H 0.080 0.939 -2.535", "H 1.851 1.873 0.429", "H -1.251 -1.383 -2.382", "H -1.703 -1.511 -0.895", "H -0.053 1.536 0.367", "H 1.324 3.070 1.287"], "saddle 3": ["O -0.661 -2.081 0.429", "Zr -1.229 -0.319 -1.001", "O 0.657 -0.833 -1.676", "O -1.320 1.496 -1.864", "O -0.044 0.859 0.724", "Si 1.294 0.827 1.777", "F 0.760 0.604 3.300", "F 1.245 2.505 1.852", "F 2.931 0.895 1.872", "F 1.441 -0.829 1.459", "O 2.346 1.173 -0.961", "O -2.814 -0.194 0.268", "O -2.184 -1.407 -2.407", "H 0.160 -1.822 0.904", "H 1.115 -1.653 -1.448", "H -0.847 2.302 -1.619", "H -3.134 -1.586 -2.363", "H -1.313 -2.287 1.117", "H -2.991 -0.622 1.115", "H 3.231 0.788 -0.894", "H -0.410 1.756 0.675", "H 1.765 0.426 -1.260"], "intermediate 3": ["O 1.289 -0.971 -1.311", "Zr -0.736 0.174 -1.447", "O -2.312 1.406 -1.314", "O -1.717 -1.492 -1.946", "O -0.712 -0.557 0.644", "Si 0.260 -0.628 2.206", "F -0.192 -2.269 2.309", "F 1.654 -1.074 1.274", "F -1.126 -0.173 3.087", "F 1.166 -0.779 3.634", "O 0.732 1.055 1.991", "O -0.006 0.763 -3.222", "O 0.513 1.765 -0.421", "H 2.052 -0.602 -1.781", "H -2.299 2.358 -1.144", "H -1.836 -2.370 -1.563", "H 1.386 1.939 -0.806", "H 1.556 -1.068 -0.362", "H 0.854 0.591 -3.628", "H 0.189 1.645 2.532", "H -1.375 -1.263 0.689", "H 0.658 1.548 0.577"], "saddle 4": ["O -2.562 1.022 -1.814", "Zr -1.735 0.466 -0.056", "O -3.252 -0.704 0.590", "O -0.365 0.027 1.759", "O -0.473 -1.008 -0.749", "Si 2.421 -1.234 -0.417", "F 4.052 -1.292 -0.370", "F 2.221 -2.889 -0.647", "F 2.362 0.456 -0.224", "F 2.047 -1.003 -2.006", "O 1.817 -1.357 1.153", "O -2.207 2.096 1.082", "O 0.101 1.814 -0.713", "H -2.161 1.613 -2.466", "H -3.337 -1.644 0.380", "H -0.152 0.744 2.375", "H 0.970 1.387 -0.545", "H 1.627 -2.270 1.417", "H -1.677 2.619 1.698", "H -0.326 -1.077 -1.702", "H 0.146 2.694 -0.309", "H 0.484 -0.462 1.567"], "the products' complex": ["O 1.206 3.193 0.222", "Zr 1.262 1.222 0.644", "O 0.989 1.343 2.639", "O -1.088 1.172 0.696", "O 0.837 0.608 -1.309", "Si -1.906 -2.001 -1.219", "F -2.641 -2.065 0.244", "F -2.856 -2.140 -2.544", "F -2.233 -0.299 -1.236", "F -1.699 -3.672 -1.188", "O -0.280 -1.754 -1.326", "O 1.017 -1.108 0.993", "O 3.255 0.918 0.634", "H 1.522 3.597 -0.598", "H 0.292 1.087 3.256", "H -1.530 0.967 1.533", "H 3.798 0.769 -0.152", "H -1.556 0.661 -0.004", "H 0.555 -1.575 0.258", "H 0.556 -1.361 1.809", "H 0.442 1.247 -1.920", "H 0.057 -0.810 -1.434"], "saddle 5": ["O -0.200 1.483 1.424", "Zr -1.926 0.170 0.445", "O -0.619 -1.572 1.399", "O -3.204 -1.218 -0.281", "O -0.471 -0.021 -0.963", "Si 1.097 -0.218 -1.307", "F 1.432 0.947 -2.457", "F 1.877 0.811 -0.189", "F 1.176 -1.355 -2.523", "F 1.539 -1.475 -0.238", "O 4.099 -0.392 -1.636", "O -2.783 1.862 -0.258", "O -2.661 0.263 2.328", "H -0.058 1.390 2.379", "H 0.250 -1.682 0.956", "H -3.118 -1.622 -1.156", "H -2.258 0.190 3.202", "H 4.210 0.169 -2.419", "H 0.674 1.358 0.998", "H -2.643 2.205 -1.152", "H 4.027 0.239 -0.903", "H -0.442 -1.533 2.351"], "intermediate 4": ["O -1.581 1.129 -0.207", "Zr -0.553 -1.032 -0.315", "O 0.212 -2.888 -0.583", "O 0.712 0.057 -1.597", "O 0.492 -0.377 1.199", "Si 1.428 0.859 1.893", "F 0.798 0.699 3.451", "F 0.215 2.055 1.486", "F 2.723 -0.194 2.210", "F 2.414 2.166 2.372", "O 2.196 1.181 0.138", "O -2.335 -1.622 0.469", "O -1.789 -1.085 -2.323", "H -2.466 1.122 0.190", "H 1.156 -3.101 -0.606", "H 0.409 0.579 -2.352", "H -1.312 -1.108 -3.168", "H -1.003 1.608 0.437", "H 1.629 0.800 -0.636", "H -3.211 -1.222 0.387", "H -2.502 -1.740 -2.396", "H 2.368 2.117 -0.048"], "saddle 6": ["O 0.635 1.536 0.941", "Zr 0.957 -0.761 0.399", "O 3.131 0.009 0.003", "O 1.451 -2.633 -0.169", "O -0.976 -0.814 0.402", "Si -2.450 -0.114 -0.141", "F -3.236 -0.346 1.351", "F -3.026 -1.608 -0.729", "F -3.848 0.655 -0.770", "F -1.924 1.483 0.398", "O -1.652 0.226 -1.774", "O 1.537 -0.897 2.339", "O 0.747 0.128 -1.582", "H -0.340 1.663 0.809", "H 3.305 0.638 -0.716", "H 0.867 -3.264 -0.611", "H 1.199 0.949 -1.824", "H -0.455 0.243 -1.747", "H 0.814 1.768 1.865", "H 1.600 -0.196 3.001", "H -1.990 1.021 -2.211", "H 3.654 0.313 0.763"], "intermediate 5": ["O 0.535 1.630 0.311", "Zr 1.035 -0.399 -0.667", "O 1.357 -1.845 -2.038", "O 2.824 -0.417 0.255", "O -0.192 -1.117 0.618", "Si -1.600 -0.929 1.620", "F -3.018 -0.692 2.568", "F -0.805 -1.598 2.983", "F -2.176 -2.485 1.186", "F -2.518 -0.275 0.239", "O -1.072 0.723 2.047", "O -0.942 0.183 -1.747", "O 1.761 1.152 -2.258", "H -0.129 1.377 1.061", "H 0.696 -2.400 -2.472", "H 2.993 -0.344 1.204", "H 1.982 2.051 -1.964", "H 1.276 2.093 0.729", "H -1.801 1.273 2.364", "H -1.662 0.081 -1.067", "H 2.486 0.872 -2.842", "H -1.030 1.067 -2.133"], "saddle 7": ["O 0.636 1.584 0.510", "Zr 1.032 -0.425 -0.643", "O 1.380 -2.018 -1.827", "O 2.858 -0.362 0.208", "O -0.123 -1.160 0.749", "Si -1.430 -1.102 1.801", "F -2.987 -0.831 2.414", "F -0.802 -1.813 3.157", "F -2.066 -2.507 1.112", "F -2.620 -0.065 -0.291", "O -1.082 0.562 2.144", "O -0.766 0.203 -1.703", "O 1.940 1.100 -2.153", "H 0.270 2.311 -0.017", "H 0.730 -2.638 -2.185", "H 3.336 0.352 0.651", "H 1.380 1.746 -2.613", "H -0.075 1.329 1.182", "H -1.794 1.032 2.599", "H -1.727 0.091 -1.014", "H 2.736 1.581 -1.875", "H -0.826 1.029 -2.204"], "intermediate 6": ["O 1.011 0.774 1.481", "Zr -0.721 -0.637 0.816", "O 0.869 -2.061 1.526", "O -1.527 -0.460 2.625", "O -1.321 1.026 -0.110", "Si -0.861 2.125 -1.232", "F -1.433 3.663 -1.129", "F 0.489 2.670 -0.254", "F -2.141 1.768 -2.309", "F 2.630 -2.106 -0.160", "O 0.281 1.646 -2.373", "O -1.944 -2.041 0.106", "O 0.638 -0.850 -1.025", "H -0.119 1.345 -3.203", "H 0.568 -2.950 1.772", "H -1.309 0.040 3.422", "H 1.525 -1.299 -0.833", "H 1.919 0.435 1.463", "H 1.677 -2.165 0.873", "H -2.009 -2.438 -0.773", "H 0.785 -0.058 -1.583", "H 0.991 1.573 0.898"], "saddle 8": ["O -0.144 2.058 0.437", "Zr -0.740 0.403 -1.093", "O -1.968 1.774 -1.896", "O 0.935 0.802 -2.105", "O 0.251 -0.717 0.480", "Si 1.810 -0.916 1.018", "F 1.680 -2.625 0.984", "F 1.999 -0.995 2.650", "F 2.046 0.804 1.146", "F -1.397 -1.888 1.686", "O 3.135 -0.953 0.008", "O -1.334 -1.236 -2.078", "O -2.519 0.140 0.412", "H -0.028 2.956 0.088", "H -2.741 2.229 -1.536", "H 1.632 1.443 -1.909", "H -2.747 0.914 0.952", "H 0.721 1.787 0.828", "H -0.573 -1.388 1.116", "H -1.031 -2.144 -1.942", "H -2.344 -0.600 1.043", "H 3.358 -1.847 -0.291"], "intermediate 7": ["O -1.433 0.051 1.337", "Zr 0.158 -1.270 0.427", "O -0.404 -2.800 1.574", "O -0.980 -1.593 -1.179", "O 0.606 0.804 -0.643", "Si -0.246 1.643 -1.854", "F -1.633 1.584 -0.866", "F -0.315 3.276 -1.803", "F 1.172 1.749 -2.786", "F -0.376 1.098 3.327", "O -1.058 0.776 -3.017", "O 1.310 -0.155 2.043", "O 1.945 -1.915 -0.176", "H -1.707 0.726 0.681", "H -1.253 -2.931 2.018", "H -1.166 -1.030 -1.949", "H 2.850 -1.667 0.056", "H -1.121 0.547 2.176", "H 1.922 -0.681 2.580", "H 0.710 0.390 2.679", "H 1.563 0.803 -0.807", "H -0.541 0.596 -3.816"], "saddle 9": ["O 1.549 -0.199 -2.462", "Zr -0.024 0.610 -1.499", "O 0.663 2.495 -1.417", "O -1.534 1.344 0.102", "O 1.128 0.007 0.417", "Si 1.030 -0.525 2.085", "F 1.964 0.647 2.737", "F 2.130 -1.710 1.709", "F 0.743 -1.349 3.528", "F -0.541 -2.725 0.738", "O -0.569 0.009 2.090", "O -1.020 -1.231 -1.023", "O -1.333 0.904 -3.003", "H 1.765 -1.139 -2.539", "H 0.516 3.278 -0.873", "H -1.278 0.886 0.957", "H 2.002 -0.211 0.056", "H -1.496 2.297 0.281", "H -0.770 -2.037 -0.069", "H -1.931 -1.364 -1.321", "H -1.921 0.235 -3.378", "H -1.073 -0.224 2.882"], "intermediate 8": ["O -1.716 -1.650 -1.780", "Zr -1.457 -0.341 -0.263", "O -0.683 0.406 1.572", "O -3.309 -0.565 0.519", "O 0.740 -0.114 -0.845", "Si 2.050 1.083 -0.685", "F 2.423 1.046 -2.327", "F 3.236 2.237 -0.354", "F 3.138 -0.176 -0.362", "F 0.902 2.320 -0.934", "O 1.640 1.139 1.152", "O -0.597 -2.310 0.730", "O -1.713 1.436 -1.167", "H 0.644 0.840 1.404", "H -0.782 -0.077 2.404", "H -3.623 -0.152 1.335", "H -0.898 1.961 -1.267", "H 1.819 1.996 1.568", "H -0.483 -2.342 1.694", "H -1.466 -2.577 -1.886", "H 1.116 -0.997 -0.980", "H -0.979 -3.164 0.473"], "saddle 10": ["O -2.959 -0.311 1.152", "Zr -0.948 -0.393 1.172", "O -0.697 1.813 0.597", "O -0.777 -2.356 1.631", "O -0.722 -0.599 -0.881", "Si -0.043 -1.030 -2.243", "F -0.021 -0.024 -3.507", "F -1.168 -2.048 -2.888", "F 1.160 -2.108 -2.279", "F 0.765 2.522 -1.279", "O 1.623 0.248 -1.593", "O -0.602 0.328 3.038", "O 1.408 -0.398 1.000", "H 2.415 0.230 -2.153", "H -0.580 2.445 1.322", "H 0.054 -2.842 1.727", "H 1.691 -0.155 0.081", "H -3.527 -0.023 1.880", "H -0.102 2.129 -0.176", "H -0.180 1.153 3.312", "H 1.895 0.181 1.605", "H 1.314 1.235 -1.518"], "saddle 11": ["O -2.858 -0.284 1.303", "Zr -0.848 -0.540 1.255", "O -0.798 1.739 0.555", "O -0.799 -2.485 1.795", "O -0.582 -0.907 -0.729", "Si 0.186 -0.918 -2.154", "F 0.046 0.444 -3.127", "F -1.132 -1.569 -3.017", "F 1.085 -2.198 -2.691", "F 0.806 2.544 -1.681", "O 1.654 -0.187 -1.484", "O -0.461 0.274 3.091", "O 1.443 -0.302 1.073", "H 2.470 -0.331 -1.982", "H -0.699 2.385 1.273", "H -0.739 -2.786 2.713", "H 1.680 -0.222 0.093", "H -3.334 0.515 1.041", "H -0.220 2.051 -0.167", "H 0.365 0.658 3.412", "H 1.879 0.424 1.544", "H 0.854 1.697 -2.114"], "saddle 12": ["O -0.906 -2.761 0.477", "Zr -1.059 -0.792 -0.716", "O 0.774 -1.330 -1.376", "O -0.845 1.171 -1.558", "O 0.209 0.173 0.934", "Si 1.635 1.251 1.071", "F 2.150 0.461 2.482", "F 0.701 2.335 1.992", "F 2.970 2.297 1.121", "F 2.532 0.151 0.106", "O 1.081 2.109 -0.450", "O -2.566 -0.406 0.578", "O -2.174 -1.559 -2.197", "H -0.034 -3.164 0.616", "H 1.565 -0.990 -0.920", "H -1.600 1.776 -1.499", "H -1.904 -1.879 -3.069", "H -1.395 -2.857 1.310", "H -2.666 -0.273 1.529", "H 1.792 2.269 -1.088", "H -0.378 0.330 1.687", "H 0.115 1.687 -1.032"]}, "run_times": ["search by a learned potential (OrbMol-v2) plus a model of solvation, 6 runs (10 to 22 atoms): 85 to 2,832 s each on 16 vCPUs (AMD EPYC, Intel Xeon).", "convergence of saddles, with the descents to their ends, by B3LYP-D4 in C-PCM water, in PySCF, 16 runs (22 atoms): 377 to 2,926 s each on 8 vCPUs (AMD EPYC, Intel Xeon).", "relaxation of the lowest candidates by B3LYP-D4 in C-PCM water, in PySCF, 13 runs (12 to 22 atoms): 40 to 896 s each on 8 vCPUs (AMD EPYC, Intel Xeon).", "vibrations by B3LYP-D4 in C-PCM water, in PySCF, 24 runs (12 to 22 atoms): 173 to 1,082 s each on 16 vCPUs (AMD EPYC, Intel Xeon).", "def2-TZVPD single points in PySCF, in four functionals in SMD water, and in ωB97M-V also in C-PCM and a vacuum, 34 runs (2 to 22 atoms): 11 to 1,522 s each on 4 vCPUs (AMD EPYC, Intel Xeon).", "relaxation of the lowest candidates by B3LYP-D4 in C-PCM water, in PySCF, 4 runs (2 to 10 atoms): 12 to 149 s each on 4 vCPUs (AMD EPYC, Intel Xeon).", "vibrations by B3LYP-D4 in C-PCM water, in PySCF, 4 runs (2 to 10 atoms): 7 to 128 s each on 4 vCPUs (AMD EPYC, Intel Xeon).", "search by a learned potential (OrbMol-v2) plus a model of solvation, 3 runs (2 to 9 atoms): 11 to 228 s each on 4 vCPUs (AMD EPYC, Intel Xeon)."]}